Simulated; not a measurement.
{"formula": "Ti4RuCu", "space_group": "P4/mmm", "property": "Bader charges", "method": {"name": "r²SCAN, with Bader's analysis of the density", "program": "our DFT code", "known_error": "In our tests on over 100 crystals, our DFT code's and VASP's mean charges of an element differed by 0.01 e in the median, and by about 0.3 e at most, in perchlorates, where our DFT code's match a calculation with all the electrons."}, "notes": ["Sites are numbered by element in the order of the structure's list, and are given only where an element's atoms differ by 0.05 e or more.", "A Bader charge is not an oxidation state: in a salt it's usually smaller, and in an alloy it also counts how the atoms share the space.", "Our own script averages the atoms' charges, and gives any maximum of the density on a bond between two like atoms of a non-metal or metalloid to those atoms.", "Electrons between the atoms, as in an electride, count as an atom's unless the density has a maximum there."], "values": {"mean_charges_e": {"Ti": 0.71, "Ru": -1.68, "Cu": -1.17}, "charges_of_unlike_sites_e": {"Ti1": 0.47, "Ti2": 0.95}, "mean_basin_volumes_Å3": {"Ti": 13.1, "Ru": 20.9, "Cu": 18.4}}, "structure": {"cell": {"a": 3.023, "c": 10.017}, "sites": [["Ti", "2g", 0, 0, 0.3357], ["Ti", "2h", 0.5, 0.5, 0.1535], ["Ru", "1a", 0, 0, 0], ["Cu", "1d", 0.5, 0.5, 0.5]], "relaxed_in": "r²SCAN", "starting_structure": "a calculated one from the Alexandria database"}, "ground_state": {"method": "r²SCAN", "program": "our DFT code", "energy_above_hull_meV_per_atom": 29, "magnetic_order": "none"}, "run_times": {"this_property": ["Our DFT code, r²SCAN single point with Bader charges (6 atoms, 972 k-points): 21 s on 4 vCPUs (AMD EPYC)."]}}